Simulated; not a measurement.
{"material": "amorphous Ti₃₀Cu₂₀Ni₂₀Nb₁₅Zr₁₅", "nominal_atomic_percent": {"Cu": 20.0, "Nb": 15.0, "Ni": 20.0, "Ti": 30.0, "Zr": 15.0}, "how_its_cells_were_made": "The learned potential PET-MAD-S 1.6 cooled 6 melts of about 100 atoms (starting temperature 1800 to 2300 K) at 14 to 18 K/ps, with its pressure corrected to DFT's, to 45% of their starting temperature, and then to 300 K in a few ps. VASP, in r²SCAN at one k-point, without spin, then relaxed each glass's atoms and volume at 0 K. So fast a quench leaves more disorder than a real glass has, and the composition may really crystallise or unmix.", "cell": "Number 2 of 6. One cell's values scatter about the glass's.", "atoms_in_the_cell": {"Cu": 21, "Nb": 15, "Ni": 20, "Ti": 30, "Zr": 15}, "structure": {"method": "A learned potential's quench, relaxed in r²SCAN by VASP.", "cubic_cell_side_angstrom": 11.661, "positions_angstrom": {"Cu": [[3.54, 9.36, 0.71], [5.84, 1.43, 0.56], [9.63, 1.06, 7.4], [5.31, 5.49, 5.28], [6.83, 7.36, 5.36], [0.14, 2.89, 10.42], [8.09, 11.52, 8.92], [8.83, 9.1, 9.03], [6.43, 6.51, 7.61], [9.27, 2.13, 1.0], [0.79, 7.2, 4.02], [2.45, 2.05, 9.99], [7.58, 2.17, 8.09], [11.53, 3.11, 1.47], [2.05, 2.44, 0.69], [4.18, 9.89, 4.97], [2.23, 7.95, 10.67], [7.86, 0.34, 0.0], [1.07, 9.7, 0.71], [2.22, 4.32, 2.28], [10.64, 5.72, 7.02]], "Nb": [[0.41, 0.91, 8.65], [11.4, 7.35, 11.48], [7.61, 2.94, 10.63], [4.65, 7.83, 3.36], [5.48, 2.8, 6.71], [11.58, 5.83, 1.95], [11.16, 7.9, 8.91], [2.39, 7.16, 1.51], [6.49, 9.44, 7.77], [2.62, 0.24, 4.56], [4.83, 10.71, 2.59], [3.06, 3.13, 4.94], [6.84, 5.44, 11.51], [2.92, 1.62, 7.24], [7.93, 1.61, 5.44]], "Ni": [[8.43, 10.71, 6.56], [8.21, 3.77, 4.1], [3.71, 3.81, 9.08], [5.56, 10.77, 0.28], [8.03, 8.14, 3.3], [1.58, 5.95, 6.09], [2.5, 8.93, 8.34], [6.51, 7.75, 9.79], [11.41, 5.37, 9.45], [1.32, 2.07, 3.15], [8.58, 8.16, 11.32], [0.19, 10.08, 4.8], [9.98, 3.43, 5.83], [9.64, 8.97, 5.04], [2.26, 11.59, 1.87], [6.41, 0.25, 7.08], [2.25, 8.56, 5.51], [2.86, 11.43, 9.13], [9.51, 4.44, 2.3], [9.75, 11.54, 1.6]], "Ti": [[2.13, 9.34, 3.19], [6.89, 5.96, 3.2], [7.81, 4.74, 6.27], [1.46, 10.57, 6.88], [4.32, 9.54, 9.82], [4.73, 3.5, 11.23], [7.22, 0.82, 2.79], [0.96, 10.15, 9.84], [8.89, 6.72, 1.42], [10.51, 10.34, 7.55], [4.24, 10.84, 7.22], [7.09, 3.59, 1.68], [0.41, 0.61, 0.12], [3.41, 0.23, 11.48], [10.16, 10.13, 11.19], [9.81, 1.15, 10.29], [4.64, 5.27, 1.81], [7.09, 9.94, 10.57], [9.48, 11.22, 4.28], [6.19, 4.33, 8.85], [9.97, 2.18, 3.46], [3.75, 4.93, 7.12], [0.04, 8.03, 6.29], [5.84, 3.41, 4.06], [8.78, 7.79, 6.88], [7.99, 9.93, 1.77], [0.12, 0.0, 2.9], [5.17, 0.87, 4.87], [1.82, 6.66, 8.39], [3.06, 5.98, 4.2]], "Zr": [[5.9, 7.98, 0.87], [1.07, 3.77, 7.76], [4.35, 6.42, 9.93], [5.44, 1.01, 9.45], [10.76, 8.81, 2.46], [1.79, 4.87, 11.16], [6.84, 10.04, 4.69], [4.0, 1.99, 2.36], [0.05, 1.31, 5.71], [8.61, 6.28, 9.42], [9.96, 4.5, 11.43], [0.36, 4.25, 4.42], [9.67, 6.26, 4.38], [9.78, 3.53, 8.43], [4.3, 7.74, 6.72]]}}, "density": {"method": "The volume that VASP's r²SCAN gave after the learned potential's quench.", "known_error": "Against 31 measured amorphous metals it was 3% high on average, and its root-mean-square error in a change was 9%.", "g_per_cm3": 7.02}, "resistivity": {"method": "Calculated by the Kubo–Greenwood formula, in r²SCAN without spin, by our plane-wave PAW DFT code, at 500 eV on a shifted 3×3×3 mesh. The formula's delta function is broadened to a half-width of 0.1 eV at 1/e of its height. The conductivity is averaged over the axes. The structure is VASP's relaxed one, with no thermal motion, so the temperature enters only by the Fermi function. Spin–orbit coupling, localisation beyond the cell, and a real sample's impurities, voids and surfaces are left out.", "known_error": "It narrowly missed our bar on 93 measured amorphous metals with under 40% of Mn, Fe and Co. It was about 10% low on average, and the root-mean-square error of the logarithm was 26% (32% among films), against 53% for one constant. By a split made afterwards, the 71 that are based on transition metals give 21% against 28%, with 83% of clearly different pairs in the right order, where our bar is 85%. All ten that measure over 300 µΩ cm came out at 0.4 to 0.7 of that. Only one of the 93 held nitrogen, and none was a boride or phosphide of an early transition metal.", "at_300_k_microohm_cm": 176.0, "at_other_broadenings_microohm_cm": {"0.05 eV": 176.0, "0.2 eV": 171.0, "0.4 eV": 158.0}, "notes_on_the_results": {"cautions": ["Among the checked alloys that were calculated at 100 to 200 µΩ cm, one constant did as well as this method (22%), so a small difference from another such alloy may not be real."]}}, "density_of_states": {"method": "Our sums over the same levels, in r²SCAN without spin, by our plane-wave PAW DFT code, each broadened by exp(−x²/s²) with s = 0.15 eV, and counting both spins.", "known_error": "It wasn't checked against measurements. A measured Sommerfeld coefficient is larger than the bare one, by the electrons' coupling to vibrations and spins.", "at_the_fermi_level_per_ev_and_atom": 0.92}, "run_times": ["r²SCAN ground state and Kubo–Greenwood sums in our DFT code (101 atoms): 417 s on 16 vCPUs (AMD EPYC)."]}